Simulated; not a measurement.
{"formula": "Ca2UN3", "space_group": "Immm", "property": "magnetic ground state among collinear orders", "method": {"name": "r²SCAN", "program": "dft", "known_error": "On compounds of Ce, Yb and the actinides in our tests, it told rightly whether a magnet has a net moment or is an antiferromagnet in 29 of 41, and gave moments to 30 of 43 that have no magnetic order. Its competing phases and elements may have used any of our builds. Put on one zero, their energies agreed within 0.13 meV per atom in nine of ten, but about one magnetic run in fifty ended in another state."}, "notes": ["The moments are spins alone, and a site's is that within a sphere whose radius is about 0.4 of its atom's shortest bond.", "The values with spin–orbit coupling rest on a further run, with no atom moved and the spins started along c. All the others leave it out. A small change in an actinide's spin doesn't show that the coupling matters little.", "A partly filled 5f shell has several states in r²SCAN, and a calculation can end in one that is up to 0.1 eV per atom above the lowest, with another gap and another ranking of the magnetic orders. In our tests against measurement, r²SCAN bound U₂N₃ too strongly, by 0.12 to 0.15 eV per atom, though it had UN's formation energy right.", "The moments on uranium are the spins alone, without the orbital moment, which opposes the spin and is usually as large or larger. The real moments on uranium, and their order, may be quite different, or they may vanish.", "r²SCAN puts the filled 5f levels of uranium too high and the empty ones too low, so the real gap may be much wider than r²SCAN's.", "With spin–orbit coupling a gap in r²SCAN is usually too narrow, so it needn't be nearer the real one than the gap without."], "caution": "Some of these results are doubtful; see the notes after them.", "structure": {"cell": {"a": 3.511, "b": 4.832, "c": 10.488}, "sites": [["Ca", "4i", 0, 0, 0.3339], ["U", "2a", 0, 0, 0], ["N", "2d", 0.5, 0, 0.5], ["N", "4j", 0.5, 0, 0.1374]], "relaxed_in": "r²SCAN", "starting_structure": "a calculated one from the Open Quantum Materials Database"}, "values": {"magnetic_order": "antiferromagnetic", "kind_of_order_is_decided_in_this_method": true, "net_moment_μB_per_formula_unit": 0.0, "site_moments_μB": {"U": [0.95, -0.95]}, "with_spin_orbit": {"sizes_of_spin_moments_μB": {"U": 0.86}}, "without_it_on_the_same_k_points": {"sizes_of_spin_moments_μB": {"U": 0.95}}, "list_of_orders": [{"order": "the ground state's order (spins opposed in all of the U–U pairs at 3.51 Å, all at 4.83 Å and half at 6.03 Å)", "energy_meV_per_magnetic_atom": -12.8}, {"order": "spins opposed in half of the U–U pairs at 3.51 Å, all at 4.83 Å and half at 6.03 Å", "energy_meV_per_magnetic_atom": -9.7}, {"order": "spins opposed in all of the U–U pairs at 3.51 Å, none at 4.83 Å and half at 6.03 Å", "energy_meV_per_magnetic_atom": -6.8}, {"order": "spins opposed in none of the U–U pairs at 3.51 Å, all at 4.83 Å and half at 6.03 Å", "energy_meV_per_magnetic_atom": -6.0}, {"order": "parallel spins", "energy_meV_per_magnetic_atom": 0}]}, "ground_state": {"method": "r²SCAN", "program": "dft", "energy_above_hull_meV_per_atom": 25}, "notes_on_the_results": {"notes": ["By their coarse meshes of k-points, the list's energies can be several meV off.", "The crystal lies 25 meV per atom above another structure of this formula, one built by analogy with a form of Nd₂UN₃, in space group Fddd.", "Spins are opposed in all of the U–U pairs at 3.51 Å and in all at 4.83 Å. The spins form alternating (110) layers, 2.8 Å apart. The pairs that N bridges at over 140° are U–N–U at 4.83 Å (180°), all opposed.", "This is the lowest state found from eight collinear starts. The list's distances and energies, per U, are from rougher runs with fewer k-points, on the structure relaxed from parallel spins. With the full k-points, and relaxed only where that promised a gain, this state lies 12.8 meV per U below parallel spins. Relaxing this order promised next to no gain, so its structure is the one to which the parallel start relaxed. The list leaves out further states, from −3.8 up."]}}